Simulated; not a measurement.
{"formula": "Y2Te2Se", "space_group": "Ibam", "property": "phonon spectrum", "method": {"name": "harmonic phonons by finite displacements in r²SCAN+rVV10", "program": "Our DFT code for the forces and phonopy 4.13 for the interpolation, with our own scripts for the force constants and sums", "known_error": "In our tests of r²SCAN, 11 of 136 crystals with a measured structure had an imaginary mode, and in 7 crystals whose lowest mode was at 20i to 73i cm⁻¹, VASP's lay within 9 cm⁻¹ of it."}, "notes": ["The force constants are from frozen waves at 5 distinct wavevectors, on a superlattice that is at least 13 Å across. The softest waves were calculated again with more k-points.", "The electrons are smeared by 0.15 eV, which weakens any anomaly that comes from the Fermi surface.", "The zone's boundary is listed only where a wave doubles the cell.", "In a metal an imaginary mode can depend on the functional: in our test on a compound without moments, one of about 70i cm⁻¹ in r²SCAN was a real 75 in PBEsol.", "The k-points can move a metal's low modes far: in our tests a denser mesh raised one by half in one metal, and made a large imaginary one real in another.", "The dispersion's lines are in the reciprocal axes of the conventional cell, and run from Γ up to the wave that doubles the primitive cell. A point with * is interpolated, which is least sure for the lowest branches, and can make a real mode imaginary.", "A negative frequency is an imaginary one.", "Wavevectors q are in the reciprocal axes of the conventional cell. After ≡ comes the shortest equivalent one.", "The values leave out spin–orbit coupling."], "caution": "Some of these results are doubtful; see the notes after them.", "values": {"has_imaginary_modes": true, "most_imaginary_frequency_cm-1": -26, "most_imaginary_at": "q = (0, 0, 1) ≡ (0, 1, 0)", "highest_frequency_cm-1": 236, "optical_frequencies_at_gamma_cm-1": [-25, 40, 51, 79, 79, 84, 85, 87, 91, 106, 107, 109, 118, 126, 130, 134, 136, 156, 162, 163, 163, 165, 168, 174, 178, 209, 232], "frequencies_at_zone_boundary_cm-1": {"q = (0, 0, 1) ≡ (0, 1, 0)": [-26, 33, 35, 37, 50, 51, 73, 74, 79, 83, 83, 87, 93, 101, 121, 124, 126, 129, 131, 133, 150, 158, 161, 163, 173, 177, 183, 195, 210, 233], "q = (1/2, 1/2, 0)": [-17, 28, 36, 41, 46, 63, 72, 73, 78, 88, 91, 95, 98, 104, 112, 114, 118, 125, 135, 136, 155, 160, 164, 166, 166, 175, 176, 190, 233, 236], "q = (1/2, 0, 1/2)": [38, 38, 58, 58, 61, 61, 65, 65, 80, 80, 85, 85, 101, 101, 111, 111, 132, 132, 143, 143, 162, 162, 164, 164, 180, 180, 198, 198, 201, 201], "q = (0, 1/2, 1/2)": [45, 45, 51, 51, 58, 58, 70, 70, 85, 85, 101, 101, 106, 106, 109, 109, 118, 118, 146, 146, 150, 150, 169, 169, 174, 174, 196, 196, 209, 209]}, "dispersion_cm-1": {"(ζ, 0, 0)": {"ζ = 0": [-25, 0, 0, 0, 40, 51, 79, 79, 84, 85, 87, 91, 106, 107, 109, 118, 126, 130, 134, 136, 156, 162, 163, 163, 165, 168, 174, 178, 209, 232], "ζ = 1/2*": [-18, 28, 36, 40, 48, 53, 70, 78, 80, 82, 86, 88, 91, 106, 116, 125, 128, 129, 135, 137, 154, 160, 164, 164, 169, 173, 176, 189, 232, 234], "ζ = 1": [-26, 33, 35, 37, 50, 51, 73, 74, 79, 83, 83, 87, 93, 101, 121, 124, 126, 129, 131, 133, 150, 158, 161, 163, 173, 177, 183, 195, 210, 233]}, "(0, ζ, 0)": {"ζ = 0": [-25, 0, 0, 0, 40, 51, 79, 79, 84, 85, 87, 91, 106, 107, 109, 118, 126, 130, 134, 136, 156, 162, 163, 163, 165, 168, 174, 178, 209, 232], "ζ = 1/2*": [-25, 19, 24, 40, 52, 59, 77, 78, 82, 84, 84, 92, 94, 99, 111, 119, 120, 125, 132, 133, 157, 161, 162, 168, 170, 173, 177, 185, 211, 233], "ζ = 1": [-26, 33, 35, 37, 50, 51, 73, 74, 79, 83, 83, 87, 93, 101, 121, 124, 126, 129, 131, 133, 150, 158, 161, 163, 173, 177, 183, 195, 210, 233]}, "(0, 0, ζ)": {"ζ = 0": [-25, 0, 0, 0, 40, 51, 79, 79, 84, 85, 87, 91, 106, 107, 109, 118, 126, 130, 134, 136, 156, 162, 163, 163, 165, 168, 174, 178, 209, 232], "ζ = 1/2*": [39, 45, 55, 56, 57, 58, 63, 70, 74, 87, 87, 97, 107, 109, 113, 121, 124, 131, 146, 148, 151, 152, 163, 164, 166, 179, 193, 201, 206, 207], "ζ = 1": [-26, 33, 35, 37, 50, 51, 73, 74, 79, 83, 83, 87, 93, 101, 121, 124, 126, 129, 131, 133, 150, 158, 161, 163, 173, 177, 183, 195, 210, 233]}}, "density_of_states": {"bin_width_cm-1": 20, "percent_of_modes": [1, 5, 11, 11, 13, 12, 10, 7, 17, 6, 4, 3], "percent_imaginary": 1.0}, "mean_frequency_cm-1": null, "zero_point_energy_meV_per_atom": null, "vibrational_entropy_J_per_K_mol_atoms": null, "isochoric_heat_capacity_J_per_K_mol_atoms": null}, "structure": {"cell": {"a": 8.115, "b": 11.53, "c": 6.517}, "sites": [["Y", "8j", 0.2433, 0.1024, 0], ["Te", "8j", 0.126, 0.3519, 0], ["Se", "4a", 0, 0, 0.25]], "relaxed_in": "r²SCAN+rVV10", "starting_structure": "a calculated one from the Alexandria database"}, "ground_state": {"method": "r²SCAN+rVV10", "program": "our DFT code", "energy_above_hull_meV_per_atom": 88, "magnetic_order": "none"}, "notes_on_the_results": {"notes": ["There are imaginary modes at 3 of the 5 wavevectors that were calculated. The lowest calculated mode is 26i cm⁻¹ at the zone-boundary point q = (0, 0, 1) ≡ (0, 1, 0). It has 57% of its kinetic energy on Se and 43% on Y. Se moves furthest. So the crystal, as calculated, would distort at 0 K, unless zero-point motion prevents it. Heat can make such a structure stable, which harmonic phonons can't show.", "The sums over the modes don't count as values, since they need every mode to be real. With every imaginary mode, which is 1.0% of all, taken as a real one of the same size, the sums over the zone give a mean frequency of 117 cm⁻¹, a zero-point energy of 21.8 meV per atom, and at 298 K an entropy of 43.0 and a heat capacity of 24.2 J/(K·mol of atoms).", "It's calculated as a metal, without LO–TO splitting, so if the real crystal has a gap, the top of each band of modes may be too low.", "The remaining notes are on the crystal's structure and ground state.", "In r²SCAN+rVV10, a gap as narrow as this crystal's is often half the real one, or less."]}, "run_times": {"this_property": ["Our DFT code, r²SCAN+rVV10 single point, 68 runs: from 11 s (10 atoms, 256 k-points) to 4.2 min (20 atoms, 288 k-points) on 16 vCPUs, summing to 87 min.", "phonopy, phonon spectrum and thermal properties from given force constants (10 atoms): 2 s on 4 vCPUs (Intel Xeon).", "phonopy, phonon density of states from given force constants (10 atoms): 1 s on 4 vCPUs (Intel Xeon).", "phonopy, phonon dispersion from given force constants (10 atoms): 2 s on 4 vCPUs (Intel Xeon).", "Together these used 23 vCPU-hours."]}}